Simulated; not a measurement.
{"formula": "K2Mg5In3", "space_group": "I4/mmm", "property": "plasma frequency and Fermi velocity", "method": {"name": "r²SCAN", "program": "The DFT code and BoltzTraP2 26.3.1", "known_error": "In our tests on 28 metals, its plasma frequencies missed the measured ones by 13% in the median and were mostly too high, most of all in the magnets Fe and FeSn, at 1.7 and 2.6 times the measured."}, "notes": ["BoltzTraP2 interpolated the bands from 513 irreducible k-points. The sums over the Fermi surface are at 300 K, without spin–orbit coupling. The plasma frequency is Drude's, unscreened. All electrons are taken to have one mean free path λ, which isn't calculated. Correlations that make electrons heavier are left out."], "values": {"plasma_frequency_eV": 4.01, "rms_fermi_velocity_1e5_m_per_s": 7.77, "resistivity_times_mean_free_path_1e-16_ohm_m2": 24.3, "lowest_plasma_frequency_eV": 0.97, "highest_plasma_frequency_eV": 4.87, "resistivity_times_mean_free_path_along_best_axis_1e-16_ohm_m2": 16.6, "resistivity_times_mean_free_path_along_worst_axis_1e-16_ohm_m2": 336}, "structure": {"cell": {"a": 4.721, "c": 25.989}, "sites": [["K", "4e", 0, 0, 0.3002], ["Mg", "2a", 0, 0, 0], ["Mg", "8g", 0, 0.5, 0.0777], ["In", "2b", 0, 0, 0.5], ["In", "4e", 0, 0, 0.1474]], "relaxed_in": "r²SCAN", "starting_structure": "a calculated one, made by putting other elements into a structure from the Materials Project or the Crystallography Open Database and relaxing it with the learned potential PET-OMat"}, "ground_state": {"method": "r²SCAN", "program": "dft", "energy_above_hull_meV_per_atom": 8, "magnetic_order": "none"}, "notes_on_the_results": {"notes": ["The plasma frequency is 4.87 eV in the ab plane and 0.97 along c, with a root mean square of 4.01. On their own k-mesh, these sums have 0.30 states per eV and atom at the Fermi level.", "The resistivity times λ is 16.6 × 10⁻¹⁶ Ω m² in the ab plane and 336 along c, with a harmonic mean of 24.3."]}, "run_times": {"this_property": ["r²SCAN single point with band energies (10 atoms, 144 k-points, bands at 35 k-points): 16 s on 4 vCPUs (Intel Xeon).", "r²SCAN single point with band energies, 6 runs (10 atoms, 144 k-points): from 12 s (bands at 87 k-points) to 30 s (bands at 513 k-points) on 16 vCPUs (Intel Xeon), summing to 2.1 min.", "BoltzTraP2, band interpolation and Boltzmann transport, 4 runs (10 atoms, 6 bands): from 4 s (35 irreducible k-points) to 8 s (513 irreducible k-points) on 4 vCPUs (AMD EPYC), summing to 22 s.", "Together these used 36 vCPU-minutes."]}}